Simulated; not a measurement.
{"formula": "C9H17NO6", "space_group": "P2_1", "property": "effective masses", "method": {"name": "r²SCAN+rVV10 without spin–orbit coupling or phonons, as the bare bands' conductivity masses, averaged over each edge's carriers at 300 K", "program": "The DFT code and BoltzTraP2 26.3.1"}, "notes": ["A carrier's mass is the harmonic mean over directions.", "The distance to the next band is the least at one k-point, among the states within 0.1 eV of the edge.", "Values are capped at 50 mₑ. A heavier mass is only rough, and the interpolation's noise can make it far too light.", "Coordinates of k are in the reciprocal axes of the conventional cell.", "The remaining notes are on the crystal's structure and ground state.", "The gap in r²SCAN+rVV10 is typically 20 to 30% too narrow, by our tests."], "caution": "Some of these results are doubtful; see the notes after them.", "structure": {"cell": {"a": 4.753, "b": 16.596, "c": 6.528, "beta": 100.17}, "sites": [["C", "2a", -0.0043, 0, 0.2724], ["C", "2a", 0.0178, 0.7551, 0.1664], ["C", "2a", 0.0573, 0.1655, 0.8216], ["C", "2a", 0.1327, 0.9499, 0.6321], ["C", "2a", 0.1987, 0.2051, 0.1763], ["C", "2a", 0.2927, 0.1525, 1.0103], ["C", "2a", 0.2481, 0.9758, 0.4371], ["C", "2a", 0.3817, 0.9345, 0.8086], ["C", "2a", 0.4237, 0.2219, 0.3662], ["H", "2a", 0.0079, 0.1789, 0.2217], ["H", "2a", 0.0471, 0.8136, 0.8837], ["H", "2a", 0.0157, 1.0018, 0.6791], ["H", "2a", 0.0774, 0.2933, 0.7284], ["H", "2a", 0.1276, 0.628, 0.1647], ["H", "2a", 0.1218, 0.1506, 0.6741], ["H", "2a", 0.2319, 0.3979, 0.4794], ["H", "2a", 0.3229, 0.0899, 0.0583], ["H", "2a", 0.2465, 0.7671, 0.1961], ["H", "2a", 0.2765, 0.318, 0.0553], ["H", "2a", 0.2168, 0.4747, 1.0115], ["H", "2a", 0.3376, 0.2575, 0.4811], ["H", "2a", 0.38, 0.9093, 0.2231], ["H", "2a", 0.3805, 0.0296, 0.4763], ["H", "2a", 0.4996, 0.1738, 0.9798], ["H", "2a", 0.395, 0.7548, 0.6746], ["H", "2a", 0.4973, 0.6646, 0.5642], ["O", "2a", 0.0276, 0.4576, 0.8978], ["O", "2a", 0.0444, 0.3815, 0.4025], ["O", "2a", 0.1635, 0.5544, 0.6945], ["O", "2a", 0.3943, 0.8706, 0.9129], ["O", "2a", 0.4158, 0.9127, 0.3743], ["O", "2a", 0.4371, 0.491, 0.1621], ["N", "2a", 0.1015, 0.2805, 0.0537]], "relaxed_in": "r²SCAN+rVV10", "starting_structure": "a measured one from the Crystallography Open Database"}, "values": {"electron_mass_mₑ": 5.5, "electron_masses_by_direction_mₑ": {"at 5° from c": 2.2, "at 5° from the normal to the bc plane": 11, "along b": "over 50"}, "electron_density_of_states_mass_mₑ": 9.0, "effective_density_of_conduction_states_at_300_K_per_cm3": 6.8e+20, "conduction_bottom_at": "zone-boundary point k = (0.5, 0, 0)", "distance_to_the_next_conduction_band_eV": 0.0, "hole_mass_mₑ": 7.7, "hole_masses_by_direction_mₑ": {"at 18° from [101]": 2.8, "along [10−1]": 45, "along b": "over 50"}, "hole_density_of_states_mass_mₑ": 10, "effective_density_of_valence_states_at_300_K_per_cm3": 8.3e+20, "valence_top_at": "zone-boundary point k = (0.5, 0, 0)", "distance_to_the_next_valence_band_eV": 0.0}, "ground_state": {"method": "r²SCAN+rVV10", "program": "dft", "energy_above_hull_meV_per_atom": 132, "magnetic_order": "none"}, "notes_on_the_results": {"notes": ["Electrons, whose edge lies at the zone-boundary point k = (0.5, 0, 0): 2.23 mₑ at 5° from c, 11.2 at 5° from the normal to the bc plane and 110 along b, with a harmonic mean of 5.49. Their density-of-states mass, with all bands and valleys, is 8.98 mₑ. At the edge's own wavevector, the next band lies 0.02 eV higher. Among the states within 0.1 eV of the edge, that vertical distance falls to zero.", "Holes, whose edge lies at the zone-boundary point k = (0.5, 0, 0): 2.79 mₑ at 18° from [101], 45.4 along [10−1] and 91 along b, with a harmonic mean of 7.66. Their density-of-states mass, with all bands and valleys, is 10.3 mₑ. At the edge's own wavevector, the next band lies 0.01 eV lower. Among the states within 0.1 eV of the edge, that vertical distance falls to zero.", "The remaining notes are on the crystal's structure and ground state.", "Its volume ends 7% smaller than in the measured structure from which it began. The calculation leaves out thermal and zero-point expansion."], "on_the_method": {"known_error": "We have no test on bands as narrow as its electrons' and holes', whose masses depend strongly on the functional, and whose real carriers often hop as small polarons."}}, "run_times": {"this_property": ["r²SCAN+rVV10 single point with band energies, 5 runs (66 atoms, 20 k-points): from 14 s (bands at 1 k-point) to 2.8 min (bands at 258 k-points) on 16 vCPUs (AMD EPYC), summing to 6.8 min.", "BoltzTraP2, band interpolation and Boltzmann transport (66 atoms, 8 bands, 273 irreducible k-points): 6 s on 4 vCPUs (AMD EPYC).", "Together these used 1.8 vCPU-hours."]}}